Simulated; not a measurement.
{"property": "capture of carriers at a defect's level", "host": "wurtzite ZnO", "formula": "ZnO", "space_group": "P6_3mc", "defect": "As on a site of O", "symbol": "As_O", "level": "(+4/+3)", "series": ["Capture at the levels of As_O in wurtzite ZnO", "Capture at the (+4/+3) level of As_O in wurtzite ZnO, alone and with a neighbouring defect", "Capture at the (+4/+3) level of defects on a site of O in wurtzite ZnO", "Capture at the (+4/+3) level of As on an anion's site, in several hosts"], "method": "Every value is calculated by DFT, and not measured, in our plane-wave PAW DFT code. Each is under its method's name: the screened hybrid HSE06; DD-r²SCAN, which is r²SCAN with a share of 1/ε∞ = 0.229 of unscreened exact exchange; the middle-range hybrid HISS; or plain r²SCAN, whose gap is too narrow. The cell has 140 sites, on r²SCAN's lattice, with one mean-value k-point and smooth cutoffs centred on 510 eV (HSE06 and HISS) and 540 eV (DD-r²SCAN and r²SCAN). Each charge's start came from a search of many sites, shapes and spins in r²SCAN and HSE06. HSE06 relaxed those starts. To find two states that a downhill path joins, one charge's structure is then given the other charge and relaxed. Each method relaxed both states at those spins, and followed each along the line through the minima, with closed shells kept unpolarised. Lower electronic states were searched for at both minima's structures, and not at the other points. The points take a looser SCF tolerance than the default, which moved a test's energy by under 0.2 meV. Where the carrier leaves its orbital on the defect, the difference of the two curves is extended as a straight line. Levels have Kumagai and Oba's correction (Phys. Rev. B 89, 195205), and count from that method's own band edges. The ions beyond the cell are added, as a second vibration that a point charge displaces, to the relaxation energies, Huang–Rhys factors, light, barriers and cross-sections. Cross-sections follow Alkauskas, Yan and Van de Walle (Phys. Rev. B 90, 075202), on each method's anharmonic curves. All take HSE06's electron–phonon coupling with the bands within 26 meV of the edge, uncorrected for the cell's charge, and a point charge's Sommerfeld factor at HSE06's harmonic mean mass. That analysis is by our own code. There is no spin–orbit coupling, dispersion term, vibrational entropy or narrowing of the gap by vibrations.", "lab_check": {"result": "This kind missed most of the marks that were set before it was compared with measurements. Only its levels passed. The figures are HSE06's, mostly for Si, Ge and GaN, and no gate oxide or silicon nitride was checked.", "levels": "Passed in HSE06 and DD-r²SCAN, and missed in the other two. 55 of 57 were found, and missed by 0.13 eV on average (10% of the gap), and by up to 0.67. DD-r²SCAN's missed by 0.13, HISS's by 0.18 and r²SCAN's by 0.28. Differences within a host missed by 0.14 eV, which is 90% of their mean size, though those over 0.2 eV had the right sign in 93% of pairs. The only three in oxides (Ga₂O₃ and ZnO) were all about 0.4 eV too shallow (34 to 71% of their depth). HSE06's gaps of GaN and AlN are 8% too narrow, and the other hybrids' 5 to 16% too wide. Oxides' gaps may be further off.", "relaxation_energies": "Missed. 20 were too large by 0.17 eV on average (53% of the measured mean), as an offset and not a factor, and the other hybrids' were larger still. In GaN about 0.07 eV of that comes from how the measured ones are defined. Changes within a host were good to 28%, and those over 0.1 eV had the right sign in 96% of pairs. Ten phonon energies were 37% too low, largely as they leave out the ions beyond the cell.", "light": "Missed. All 16 energies were too low, by 0.45 eV on average (17%; DD-r²SCAN's missed by 12% and HISS's by 11%) and by up to 1.3 in ZnO, though changes over 0.2 eV within a host all had the right sign. Ten widths in GaN were within 11% on average, but their order was unreliable.", "cross_sections": "Missed badly. 30 of 44 got a value. The 16 that release under three times their relaxation energy were off by a median factor of 10, and by up to 10⁵. The other 14 were off by a median factor of about 6,000, and by up to 10¹⁰ or more, nearly all too low, as were all 7 at attractive centres.", "barriers": "Missed. The cross-sections' own had a value for only 11, which missed by 0.02 eV on average, or as much as their size. Of the 16 classical barriers on the curves, 8 were under 0.1 eV, and the rest were 0.12 to 2.3 eV. So a high barrier or a small cross-section here doesn't show that the real capture is slow."}, "known_error": "A random sample, of 69 levels of 25 defects, was repeated in HSE06 in a cell about twice as large, at one k-point. In gaps over 2 eV the levels moved by 0.3% of the gap on average, the relaxation energies by 1.5% of their mean and the barriers by 5% of theirs. In narrower gaps those were 1.3%, 7% and 27%, the last mostly in a few cases. Cross-sections typically moved under twofold, but at worst by over 10⁵ (in Ge). By the later, fuller set of those repeats, about one in nine distances between the minima, and one in seven Huang–Rhys factors, moved by 10% or more. Searching 26 crossings in all coordinates changed their barriers by about 20% of their mean, and lowered 5 by over 0.1 eV. In a small cell, VASP's HSE06 repeated 172 sums of the two relaxation energies to 0.3% of their mean in the wider gaps, and to 0.5% in the narrower. In one more it ended in another electronic state, and was 55% higher. A barrier that rests on an extended curve is rough. Searching 47 defects again, with three times the random moves, found a state that was over 0.1 eV lower at 5 of their 154 stable charges (3%), all in oxides.", "definitions": "Q is the mass-weighted distance along the straight line from the higher charge's minimum (x = 0) to the lower's (x = 1). A charge's relaxation energy is its energy at the other's structure above its own minimum. Its phonon energy is from the cell's curvature along Q about that minimum, and its Huang–Rhys factor counts the phonons in its relaxation. A barrier on the curves is the least classical energy at which the two states meet, with the carrier at its band's edge. Tunnelling or a crossing off the line can make a real activation energy far lower, and a repulsive centre's field adds to it. Marcus's is (released − λ)²/4λ, for the mean relaxation energy λ, where the two are within twofold. A capture is inverted if it releases more than the final charge's relaxation energy. Light's energies are vertical ones, between the level and that band's edge. They're given where they lie in the gap and both charges keep the carrier on the defect, and don't show that it glows. A width is at half height, for a Gaussian. It takes one vibration along the line for all those in the cell, and so is narrower than they would give wherever soft and stiff ones both take part. A cross-section is for direct capture by many phonons alone, into one final structure, and is the coefficient over √(3kT/m), with the density-of-states mass. It leaves out capture through excited or hydrogen-like states, other vibrations, Auger capture and light, so a real one can be far larger. The carrier is taken to be in its band, though many oxides trap holes by themselves. A host's atom between the sites, with an empty site beside it, has sometimes just swung aside by about 1 Å, with its bonds whole. A small v is a vacancy.", "notes_with_values_in_HSE06_unless_they_name_another_method": ["Some of these results are doubtful; see the notes after them."], "band_gap_eV": {"HSE06": 2.54, "DD-r²SCAN": 3.35, "HISS": 3.46, "r²SCAN": 1.26}, "level_above_valence_band_eV": {"HSE06": 0.45, "DD-r²SCAN": 0.92, "HISS": 0.91, "r²SCAN": -0.35}, "distance_between_the_minima_u½Å": {"HSE06": 3.55, "DD-r²SCAN": 3.65, "HISS": 3.61, "r²SCAN": 3.58}, "longest_move_of_an_atom_Å": {"HSE06": 0.23, "DD-r²SCAN": 0.24, "HISS": 0.24, "r²SCAN": 0.23}, "part_of_each_relaxation_energy_from_ions_beyond_the_cell_eV": 0.21, "states": [{"charge": 4, "net_spin_μB": 1, "structure_in_HSE06": "One Zn lies between the sites, with 2 O at 1.81 to 1.82 Å, 1 As at 2.47 Å and 2 Zn at 2.54 to 2.68 Å. One As lies between the sites, with 2 O at 1.76 to 1.79 Å and 1 Zn at 2.47 Å. A 4-fold site of Zn is empty, 1.18 Å from the Zn and 1.35 Å from the As. A 4-fold site of O is empty, 2.67 Å from the Zn and 1.44 Å from the As. The two empty sites are 1.97 Å apart. Those two atoms are 2.47 Å apart. Of the host's other atoms, these have drawn together: Zn–O from 3.23 to 2.15 Å. Of the host's other atoms, these have drawn apart: Zn–O from 1.98 to 3.16 Å.", "relaxation_is_a_rough_one_from_an_extended_curve_in": "r²SCAN", "relaxation_energy_eV": {"HSE06": 0.87, "DD-r²SCAN": 0.93, "HISS": 0.98, "r²SCAN": 0.73}, "phonon_energy_meV": {"HSE06": 21, "DD-r²SCAN": 21, "HISS": 22, "r²SCAN": 18}, "Huang_Rhys_factor": {"HSE06": 35.0, "DD-r²SCAN": 37.0, "HISS": 38.0, "r²SCAN": 31.0}}, {"charge": 3, "net_spin_μB": 0, "structure_in_HSE06": "One Zn lies between the sites, with 2 O at 1.87 to 1.88 Å, 1 As at 2.31 Å and 2 Zn at 2.63 to 2.68 Å. One As lies between the sites, with 2 O at 1.83 to 1.84 Å and 2 Zn at 2.31 to 2.61 Å. A 4-fold site of Zn is empty, 1.08 Å from the Zn and 1.34 Å from the As. A 4-fold site of O is empty, 2.51 Å from the Zn and 1.31 Å from the As. The two empty sites are 1.97 Å apart. Those two atoms are 2.31 Å apart. Of the host's other atoms, these have drawn together: Zn–O from 3.23 to 2.21 Å. Of the host's other atoms, these have drawn apart: Zn–O from 1.98 to 3.16 Å.", "relaxation_energy_eV": {"HSE06": 0.97, "DD-r²SCAN": 1.02, "HISS": 1.07, "r²SCAN": 0.85}, "phonon_energy_meV": {"HSE06": 24, "DD-r²SCAN": 24, "HISS": 25, "r²SCAN": 22}, "Huang_Rhys_factor": {"HSE06": 35.0, "DD-r²SCAN": 37.0, "HISS": 38.0, "r²SCAN": 33.0}}], "electron_capture": {"reaction": "As_O(+4) + e⁻ → As_O(+3)", "centre": "attractive", "energy_released_eV": {"HSE06": 2.09, "DD-r²SCAN": 2.43, "HISS": 2.55, "r²SCAN": 1.61}, "barrier_rests_on_an_extended_curve_in": "HSE06, DD-r²SCAN, HISS and r²SCAN", "Marcus's_barrier_eV": {"HSE06": 0.37, "DD-r²SCAN": 0.54, "HISS": 0.57, "r²SCAN": 0.21}, "emitted_light_eV": {"HSE06": 1.12, "DD-r²SCAN": 1.4, "HISS": 1.48, "r²SCAN": 0.76}, "its_width_at_0_K_eV": {"HSE06": 0.42, "DD-r²SCAN": 0.42, "HISS": 0.44, "r²SCAN": 0.39}, "doubts_on_the_cross_section": "An attractive centre often captures much faster through its hydrogen-like states.", "direct_multiphonon_cross_section_at_300_K_cm²": {"HSE06": 3.3e-18, "DD-r²SCAN": 5e-20, "HISS": 2.4e-20, "r²SCAN": 3.2e-16}, "its_range_among_the_hybrids_in_decades": 2.1, "in_HSE06": {"coupling_eV_per_u½Å": 0.0068, "coupling_taken_at": "As_O(+3)", "Sommerfeld_factor_at_300_K": 36.0, "coefficient_at_300_K_cm³_per_s": 7.7e-11, "cross_section_cm²": {"150 K": 3.4e-19, "450 K": 1.8e-17}, "its_activation_energy_near_300_K_eV": 0.11}}, "hole_capture": {"reaction": "As_O(+3) + h⁺ → As_O(+4)", "centre": "repulsive", "energy_released_eV": {"HSE06": 0.45, "DD-r²SCAN": 0.92, "HISS": 0.91, "r²SCAN": -0.35}, "barrier_on_the_curves_eV": {"HSE06": 0.06, "DD-r²SCAN": 0.0, "HISS": 0.0}, "Marcus's_barrier_eV": {"HSE06": 0.06, "DD-r²SCAN": 0.0, "HISS": 0.0, "r²SCAN": 0.41}, "absorbed_light_that_frees_the_carrier_eV": {"HSE06": 1.42, "DD-r²SCAN": 1.95, "HISS": 1.98, "r²SCAN": 0.5}, "doubts_on_the_cross_section": "A point charge overstates the repulsion of so heavy or weakly screened a carrier.", "direct_multiphonon_cross_section_at_300_K_cm²": {"HSE06": 9.2e-24, "DD-r²SCAN": 1e-22, "HISS": 8.6e-23, "r²SCAN": "under 1e-24"}, "its_range_among_the_hybrids_in_decades": 1.0, "in_HSE06": {"coupling_eV_per_u½Å": 0.006, "coupling_taken_at": "As_O(+4)", "Sommerfeld_factor_at_300_K": 6.5e-08, "coefficient_at_300_K_cm³_per_s": 8.3e-17, "cross_section_cm²": {"150 K": "under 1e-24", "450 K": 1.4e-22}, "its_activation_energy_near_300_K_eV": 0.19}}, "agreement_between_methods": {"the_level_lies": {"in the gap's lower half": "HSE06, DD-r²SCAN and HISS", "outside the gap": "r²SCAN"}, "the_lower_barrier_on_the_curves_is": {"the hole's": "HSE06, DD-r²SCAN and HISS", "the electron's": "r²SCAN"}, "the_electron's_capture_is": {"inverted": "HSE06, DD-r²SCAN, HISS and r²SCAN"}, "the_hole's_capture_is": {"not inverted": "HSE06, DD-r²SCAN, HISS and r²SCAN"}, "range_of_λ_among_the_hybrids_as_percent_of_its_mean": 11}, "atoms_in_HSE06": {"orbital_that_takes_the_carrier": "By Löwdin's projections at x = 0.5 and one k-point, which can make like atoms differ, it has 52% on As1 (mostly p), 8% on O4 (mostly p), 7% on O1 (mostly p), 6% on Zn1 (mostly d) and 5% on O3 (mostly p), and 1% on the half of the atoms that is furthest from the defect.", "bonds_and_near_distances_that_change_most_Å_from_+4_to_+3": ["Zn2–As1 2.934 → 2.615", "Zn1–As1 2.472 → 2.310", "Zn1–Zn4 2.535 → 2.630", "O1–As1 1.756 → 1.827", "O3–Zn4 2.086 → 2.015", "O1–Zn5 2.156 → 2.087"], "columns": "atom | place at x = 0, in Å from the defect's middle | move to x = 1, in Å | moments at x = 0 and 1, in μB | Bader charges likewise", "nearest_atoms": ["As1 | 0.29 0.65 -0.77 | -0.12 0.03 0.08 | 0.47 0.00 | 1.19 0.80", "Zn1 | 0.28 -1.16 0.92 | -0.08 0.09 -0.10 | 0.11 0.00 | 1.14 1.04", "O1 | 2.02 0.86 -0.51 | -0.04 0.03 0.03 | 0.08 0.00 | -1.25 -1.26", "O2 | 0.45 -0.08 -2.39 | -0.05 -0.01 0.04 | 0.06 0.00 | -1.26 -1.26", "O3 | 0.50 -0.31 2.50 | 0.02 -0.05 0.02 | 0.04 0.00 | -1.26 -1.28", "O4 | 0.50 -2.40 -0.40 | 0.02 -0.12 0.06 | 0.08 0.00 | -1.25 -1.28", "Zn2 | -1.07 2.98 0.37 | 0.07 -0.15 -0.16 | 0.02 0.00 | 1.25 1.21", "Zn3 | -3.06 -0.44 0.37 | 0.04 0.00 0.00 | 0.00 0.00 | 1.26 1.26", "Zn4 | 0.56 -2.28 3.17 | 0.00 0.00 -0.05 | 0.00 0.00 | 1.29 1.29", "O5 | -1.03 -2.96 2.18 | -0.03 -0.04 0.03 | 0.00 0.00 | -1.30 -1.30", "Zn5 | 2.37 0.84 -2.63 | -0.07 -0.02 0.10 | 0.00 0.00 | 1.31 1.31", "O6 | 0.56 3.60 -0.41 | 0.05 0.11 -0.01 | 0.04 0.00 | -1.28 -1.29"]}, "curves_in_HSE06": {"columns": "x | Q in u½Å | the cell's energy in eV above its own minimum, of As_O(+4) | of As_O(+3). Brackets mark a point that the curve leaves out, as one charge's electrons are changing their state there or before it, and a dash one that wasn't obtained.", "points": ["-2.05 | -7.27 | 2.548 | –", "-1.50 | -5.31 | 1.397 | (3.321)", "-0.97 | -3.46 | 0.597 | (2.460)", "-0.47 | -1.65 | 0.137 | 1.541", "0.00 | 0.00 | 0.000 | 0.761", "0.25 | 0.89 | 0.040 | 0.440", "0.50 | 1.77 | 0.163 | 0.201", "0.75 | 2.66 | 0.369 | 0.052", "1.00 | 3.55 | 0.660 | 0.000", "1.41 | 5.02 | 1.333 | 0.153", "1.81 | 6.43 | (2.099) | 0.620", "2.20 | 7.80 | – | 1.424", "2.58 | 9.16 | – | 2.630"]}, "host_crystal": {"primitive_cell_Å": ["3.2354 0.0000 0.0000", "-1.6177 2.8020 0.0000", "0.0000 0.0000 5.2115"], "supercell_matrix": [[2, 4, -1], [1, -3, -1], [-4, -3, -1]], "nearest_image_Å": 12.4, "means_over_directions_in_r²SCAN": {"optical_permittivity": 4.36, "static_permittivity": 9.08, "mean_longitudinal_optical_phonon_meV": 70}, "masses_of_one_band_and_valley_in_HSE06": {"electron": {"density_of_states": 0.25, "harmonic_mean": 0.25}, "hole": {"density_of_states": 1.7, "harmonic_mean": 0.7}}}, "notes_on_the_results": {"notes_with_values_in_HSE06_unless_they_name_another_method": ["In As_O(+4), As has left its site.", "As_O(+4) is never the lowest charge (a negative U), by at least 0.54 eV: +5 and +3 are equal at 0.99 eV from the valence band's edge.", "The search for starts, in HSE06 or r²SCAN, met a state well under its own lowest As_O(+4), at this charge or another, in which the host had rearranged further or another defect had formed. That state wasn't taken as a start.", "In As_O(+3), As has left its site.", "The search for starts, in HSE06 or r²SCAN, met a state well under its own lowest As_O(+3), at this charge or another, in which the host had rearranged further or another defect had formed. That state wasn't taken as a start.", "In HSE06, DD-r²SCAN, HISS and r²SCAN the charge correction of As_O(+4) is large or fits poorly, so the level is less sure.", "In r²SCAN the level lies outside the gap, so one of the two charges would give up its carrier to a band."]}, "run_times": ["HSE06 relaxation and search for lower electronic states in our DFT code, 3 runs (140 atoms): 18 to 21 s each on one H100.", "HSE06 in our DFT code: both charges' relaxations, the points of both curves, and the searches for lower electronic states (140 atoms): 146 s on one H100.", "HSE06 relaxation of the perfect supercell, and band edges in the primitive cell, in our DFT code (140 atoms): 13 s on one H200.", "HSE06 electron–phonon couplings with the band edges in our DFT code (140 atoms): 95 s on one H100.", "DD-r²SCAN in our DFT code: both charges' relaxations, the points of both curves, and the searches for lower electronic states (140 atoms): 169 s on one H100.", "DD-r²SCAN relaxation of the perfect supercell, and band edges in the primitive cell, in our DFT code (140 atoms): 17 s on one H200.", "HISS in our DFT code: both charges' relaxations, the points of both curves, and the searches for lower electronic states (140 atoms): 181 s on one H100.", "HISS relaxation of the perfect supercell, and band edges in the primitive cell, in our DFT code (140 atoms): 26 s on one H200.", "r²SCAN in our DFT code: both charges' relaxations, the points of both curves, and the searches for lower electronic states (140 atoms): 533 s on 32 vCPUs (AMD EPYC 9755).", "r²SCAN relaxation of the perfect supercell, and band edges in the primitive cell, in our DFT code (140 atoms): 12 s on 32 vCPUs (AMD EPYC)."]}